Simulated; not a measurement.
{"series": "The resistance of grain boundaries in Ir (fcc): twist on (001)", "what_changes": "the twist angle. A member keeps its usual name, which may be another description of the same boundary.", "about": "These values are gathered from the members' own records, and the series may have further members that aren't given here. A pair of members is compared in the methods that have both. The methods disagree on it if two put it in opposite orders, each by more than any stated margin, and it's otherwise too close to tell if one is within that margin. Signs are counted likewise. A percentage is null where the mean size is within the margin. Agreement between methods doesn't show that they're right.", "quantities": [{"quantity": "the specific resistance at 300 K, in fΩ m²", "methods_and_checks": ["Landauer transmission from plane-wave DFT, in r²SCAN, PBEsol, LAK (the meta-GGA of Lebeda, Aschebrock and Kümmel) and PBEsol+SOC (with spin–orbit coupling), across one flat, ordered boundary that r²SCAN relaxed from potentials' proposals. The resistance leaves out the perfect crystals' ballistic one. This method missed its lab check. As a share of what measured polycrystals show for each boundary crossed, which is itself uncertain by up to twofold, the median resistance of clean coincidence boundaries was about 90% in Al, 20% in Cu and 20% in Ni. Against less certain measurements it was about 50% in Au and 80% in Mo. Aluminium's coherent twin resisted 9 times as much as in its one measurement, in each of two programs. Earlier studies by this method missed too, as real boundaries in bulk metals resisted more than the calculated ones."], "members": [{"member": "Σ13 (001) twist boundary, at 22.6°", "r²SCAN": 0.62, "PBEsol": 0.61, "LAK": 0.648, "PBEsol+SOC": 0.635}, {"member": "Σ5 (001) twist boundary, at 36.9°", "r²SCAN": 0.603, "PBEsol": 0.599, "LAK": 0.624, "PBEsol+SOC": 0.612}], "agreement": {"margin": 0.02, "all methods": {"on_each_member's_sign": {"agree": 2, "disagree": 0}, "on_each_pair's_order": {"agree": 0, "disagree": 0, "too_close_to_tell": 1}}, "PBEsol against r²SCAN": {"on_each_member's_sign": {"agree": 2, "disagree": 0}, "on_each_pair's_order": {"agree": 0, "disagree": 0, "too_close_to_tell": 1}, "mean_difference": -0.007, "mean_absolute_difference_as_percent_of_the_mean_size": 1.1, "mean_absolute_difference_in_changes_between_members_as_percent_of_their_mean_size": null}, "LAK against r²SCAN": {"on_each_member's_sign": {"agree": 2, "disagree": 0}, "on_each_pair's_order": {"agree": 0, "disagree": 0, "too_close_to_tell": 1}, "mean_difference": 0.0245, "mean_absolute_difference_as_percent_of_the_mean_size": 4.0, "mean_absolute_difference_in_changes_between_members_as_percent_of_their_mean_size": null}, "PBEsol+SOC against r²SCAN": {"on_each_member's_sign": {"agree": 2, "disagree": 0}, "on_each_pair's_order": {"agree": 0, "disagree": 0, "too_close_to_tell": 1}, "mean_difference": 0.012, "mean_absolute_difference_as_percent_of_the_mean_size": 2.0, "mean_absolute_difference_in_changes_between_members_as_percent_of_their_mean_size": null}}}]}